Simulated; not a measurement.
{"step": "Ru(cyclo[CCHCHCHCHCH])* → Ru* + cyclo[CCHCHCHCHCH]*", "face": "CsCl-type RuSi(110)", "about": "Part of a network of reactions for the thermal atomic layer deposition of RuSi on itself. The slab was cut from the crystal at rev-vdW-DF2's lattice (a = 2.931 Å), and is 6.3 Å thick, with its lowest 50% of atoms held and Ru and Si outermost. In rev-vdW-DF2 it had the lowest surface energy of 8 endings of 5 low-index faces that aren't polar, each in its smallest cell, at chemical potentials midway between those of the film's equilibria with its two neighbouring solids. In rev-vdW-DF2's tests of this slab with Cl, CO and an adatom, a finer k-mesh than the energies' moved an energy of adsorption by up to 0.03 eV (1.5%), a wider cell (where the site was the same) by 0.02 eV (1.1%), and more held layers by 0.04 eV (2.2%), where the percentages are of those energies' mean size. The film is taken to be this form of the crystal, though it may grow in another, or be amorphous.", "method": "Plane-wave PAW DFT in our DFT code. rev-vdW-DF2 made the structures and vibrations, from starts that learned potentials proposed, and r²SCAN+rVV10, optB88-vdW and RPBE are single points on those structures. optB88-vdW is close kin to rev-vdW-DF2, so their agreement shows little, and RPBE has no dispersion, so it binds large fragments too weakly. A star marks what is adsorbed. Each fragment is alone in its cell on a clean face, where a film that grows is crowded and rough. Energies are electronic, with no zero-point energy unless they say so. The slab is Ru32Si32, with its lowest 32 atoms held, in a cell of 0.97 nm² by 27.5 Å, with a dipole correction. Its k-mesh is 2×2 shifted for structures and 3×3 for energies, which are extrapolated from a Gaussian smearing of 0.2 eV. Each energy had a search for lower electronic states. rev-vdW-DF2's also tested for a magnet, and the other methods have spin only where it found one. Wavenumbers are with the slab held still, so by the reduced mass the stretch of a bond to one of its atoms is too low, by up to about half where that atom is much the lighter. Reactants and products are each at their lowest found, and apart, from runs that aren't among those timed here. Atoms count as bonded within 1.22 times the sum of their covalent radii plus 0.1 Å, and hollows of different stacking aren't told apart.", "search": "The learned potential PET-MAD began 32 scans, and refined the lowest, which it also tried at 24 other places. Another learned potential climbed from 32 copies of the lowest tops. DFT tried 1 of the lowest paths, and a lower one may exist. Moves between sites and conformers are taken to be faster than the step. One calculator jumped between all these structures, which is the likely cause of any warning on its trajectory's energy.", "known_errors": ["Against 15 barriers of small molecules on Ru, Rh, Ir and NiAl, derived from measurements (three are those of functionals that match molecular beams, one of them RPBE), the mean absolute error was 0.41 eV (46% of the mean size) in rev-vdW-DF2, 0.50 (55%) in r²SCAN+rVV10, 0.35 (39%) in optB88-vdW and 0.16 (18%) in RPBE. On average rev-vdW-DF2 put the 7 from the gas 0.56 eV (77%) too low, the 5 splittings on the surface 0.29 eV (31%) too low and the 3 recombinations 0.28 eV (22%) too high. In rev-vdW-DF2, 29 differences between them of over 0.2 eV (0.87 on average) were 58% off, and 86% had the right sign. So rev-vdW-DF2 missed our pass mark (0.2 eV and 25%, with differences under 50% off and 85% right in sign). RPBE met it. Trends between faces are barely tested. No measured case had a halogen, a precursor or a large ligand, or was on Mo or a silicide.", "In all 26 whole reactions that were checked against tabulated enthalpies (of metal halides, carbonyls and RuO₄), all four methods put the way from the gaseous precursor to the film too far uphill, by a mean 1.6 to 1.9 eV a molecule (47% to 57% of the mean size). Their spread doesn't show this error, and how it's shared among the steps is unknown.", "A random 162 steps were searched again on PET-MAD alone, about three times as hard and from another seed. In rev-vdW-DF2 its top was over 0.1 eV lower (about 14% of a typical barrier) in 24, and that much higher in 11. Only 10 of the lower ones were converged saddles that lead to the products, and those were at most 0.5 eV lower.", "As a test of the program alone, VASP made r²SCAN+rVV10 single points on the same structures for 1099 steps of smaller fragments without spin. Its barriers differed from our DFT code's by a mean 0.004 eV (0.6% of their mean size), and by at most 0.03."], "outcome": "The top is a saddle that was converged on DFT's forces, with a negative curvature along its mode. DFT relaxations from its two sides gave the structures before and after it. Those could stop at 0.05 eV/Å, so either may be a shelf and no true minimum.", "top_above_the_reactants_eV": {"rev-vdW-DF2": 1.2, "r²SCAN+rVV10": 1.39, "optB88-vdW": 1.05, "RPBE": 1.4, "range": "0.35 eV, 28% of their mean size (0.34 eV without RPBE)"}, "reaction_energy_eV": {"rev-vdW-DF2": 0.67, "r²SCAN+rVV10": 0.53, "optB88-vdW": 0.53, "RPBE": 0.76, "range": "0.23 eV, 37% of their mean size (0.14 eV without RPBE)", "signs": "agree"}, "rates": {"about": "By transition-state theory, at kT/h over the highest in free energy of the top and the two sides, with no tunnelling, diffusion or count of equivalent paths. Where two fragments meet, a constant is per site, and is to be multiplied by both coverages. The adsorbate's atoms vibrate harmonically on a rigid slab, with imaginary modes and those under 50 cm⁻¹ raised to that, which understates the entropy of what is loosely bound.", "°C": [200, 300, 400], "forward": {"rev-vdW-DF2_zero_point_change_to_the_top_eV": -0.05, "rev-vdW-DF2_prefactor_over_the_top_at_300_°C_per_s": "2.9e+12", "log10_rate_constant_per_s": {"rev-vdW-DF2": [0.2, 2.4, 3.9], "r²SCAN+rVV10": [-1.8, 0.7, 2.5], "optB88-vdW": [1.7, 3.6, 5.0], "RPBE": [-2.0, 0.6, 2.4], "range": [3.7, 3.0, 2.6], "range_without_RPBE": [3.5, 2.9, 2.5]}}, "backward": {"rev-vdW-DF2_zero_point_change_to_the_top_eV": -0.05, "rev-vdW-DF2_prefactor_over_the_top_at_300_°C_per_s": "1.7e+12", "log10_rate_constant_per_s": {"rev-vdW-DF2": [7.1, 8.0, 8.7], "r²SCAN+rVV10": [3.6, 5.1, 6.2], "optB88-vdW": [7.2, 8.1, 8.7], "RPBE": [5.9, 7.0, 7.8], "range": [3.6, 3.0, 2.5], "range_without_RPBE": [3.6, 3.0, 2.5]}}}, "in_rev-vdW-DF2": {"apart": {"Ru(cyclo[CCHCHCHCHCH])*": "Ru to 2 Ru and 2 Si; C to 1 Ru", "Ru*": "Ru to 2 Ru and 2 Si", "cyclo[CCHCHCHCHCH]*": "C to 1 Si; C to 1 Ru (×2)"}, "along_the_path": {"before": {"eV_against_the_top_on_the_structures_mesh": -0.03, "parting_Ru1–C9_Å": 2.19, "bonded": "Ru to 2 Ru and 2 Si; C to 1 Ru and 1 Si; C to 1 Ru (×2)"}, "top": {"eV_against_the_top_on_the_structures_mesh": 0.0, "parting_Ru1–C9_Å": 2.42, "bonded": "Ru to 1 Ru and 2 Si; C to 1 Ru and 1 Si; C to 1 Ru (×2)"}, "after": {"eV_against_the_top_on_the_structures_mesh": -0.4, "parting_Ru1–C9_Å": 3.81, "bonded": "Ru to 2 Ru and 2 Si; C to 2 Ru and 1 Si; C to 1 Ru (×2)"}}, "at_the_top": {"bonds_to_the_slab_Å": {"Ru1–Si(s)": [2.18, 2.52], "Ru1–Ru(s)": [2.47], "C2–Si(s)": [1.91], "C2–Ru(s)": [2.36], "C3–Ru(s)": [2.34], "C11–Ru(s)": [2.32]}, "own_bonds_Å": {"C2–C3": 1.45, "C3–C5": 1.43, "C5–C7": 1.38, "Ru1–C9": 2.42, "C7–C9": 1.43, "C2–C11": 1.44, "C9–C11": 1.44}, "bader_charge_e": -1.36, "bader_charges_e": {"Ru1": -0.43, "C2": -0.73, "C3": -0.11, "C5": -0.03, "C7": -0.02, "C9": -0.12, "C11": -0.1}, "work_function_eV": {"clean": 5.14, "with_it": 4.25}, "d_band_centre_of_the_bonded_atoms_when_clean_eV": -1.33, "largest_move_of_a_slab_atom_Å": 0.39, "wavenumbers_cm-1": "54i 76 112 132 192 200 213 229 283 419 453 531 606 628 655 712 769 882 922 933 975 993 1012 1092 1148 1211 1302 1341 1373 1434 1484 2915 3018 3021 3071 3089", "structure_Å": "Ru1 0.00 0.00 1.60; C2 -4.01 -1.37 1.71; C3 -3.94 -2.75 2.17; H4 -4.87 -3.29 2.35; C5 -2.78 -3.17 2.91; H6 -2.73 -4.20 3.25; C7 -1.75 -2.30 3.23; H8 -0.90 -2.67 3.81; C9 -1.83 -0.92 2.89; H10 -1.35 -0.19 3.58; C11 -2.97 -0.47 2.14; H12 -3.21 0.60 2.20; Si(s) 0.00 -1.32 -0.14; Si(s) 1.65 1.37 0.29; Ru(s) -0.90 1.49 -0.15; Si(s) -5.25 -0.89 0.34; Ru(s) -2.52 -0.97 -0.08; Ru(s) -4.17 -3.40 -0.07"}}, "run_times": ["a search for a fragment's poses with the learned potential PET-MAD (76 atoms): 482 s on 16 vCPUs (AMD EPYC).", "a search for a step's saddles with the learned potential PET-MAD (76 atoms): 1,458 s on 16 vCPUs (AMD EPYC).", "rev-vdW-DF2 search for a saddle and its ends in our DFT code, with the learned potential PET-MAD choosing the steps (76 atoms): 886 s on 16 vCPUs (Intel Xeon).", "rev-vdW-DF2 relaxation of a slab in our DFT code (64 atoms): 22 s on 16 vCPUs (AMD EPYC).", "rev-vdW-DF2 single point on a slab in our DFT code, with a search for lower electronic states, 3 runs (64 to 76 atoms): 30 to 373 s each on 16 vCPUs (AMD EPYC).", "r²SCAN+rVV10 single point on a slab in our DFT code, with a search for lower electronic states, 2 runs (64 to 76 atoms): 109 to 111 s each on 16 vCPUs (AMD EPYC).", "optB88-vdW single point on a slab in our DFT code, with a search for lower electronic states, 2 runs (64 to 76 atoms): 48 to 72 s each on 16 vCPUs (AMD EPYC, Intel Xeon).", "RPBE single point on a slab in our DFT code, with a search for lower electronic states, 2 runs (64 to 76 atoms): 27 to 43 s each on 16 vCPUs (AMD EPYC, Intel Xeon).", "searches for saddles and their ends with a learned potential, and not DFT (76 atoms): 21 s on one shared H100.", "rev-vdW-DF2 force constants of an adsorbate by finite differences in our DFT code, 2 runs (76 atoms): 753 to 1,075 s each on 16 vCPUs (Intel Xeon)."]}